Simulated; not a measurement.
{"formula": "SrNb2V2O11", "space_group": "R-3m", "property": "infrared spectrum", "method": {"name": "r²SCAN, from the harmonic vibrations at Γ and the Born charges", "program": "dft", "known_error": "In our tests of r²SCAN on 200 measured infrared and Raman lines of 41 crystals, half of the frequencies were within 1.6% and nine in ten within 7%, soft ones worst, but no intensity was compared with a measurement."}, "notes": ["By symmetry, the optical modes are 5A1g + 6Eg, seen in Raman spectra alone; 7A2u + 9Eu, seen in infrared spectra alone; and 2A1u + A2g, seen in neither.", "Only a few kinds of bond are examined in naming a mode's motion, so it may also stretch others.", "The lines are at their harmonic, transverse frequencies, and a negative one is imaginary. Stability away from Γ wasn't calculated. Intensities are areas, averaged over directions and for a mole of the formula as it's written. A relative one has the largest as 100, and is null where symmetry forbids the line. Brackets give the direction of the field that is absorbed. Only the main shares of the kinetic energy are given.", "The remaining notes are on the crystal's structure and ground state.", "In our tests on thirteen oxides of pentavalent V, the gap in r²SCAN was from 13% narrower than the measured one to 30% wider, and more often wider."], "caution": "Some of these results are doubtful; see the notes after them.", "structure": {"cell": {"a": 5.548, "c": 26.999}, "sites": [["Sr", "3a", 0, 0, 0], ["Nb", "6c", 0, 0, 0.1289], ["V", "6c", 0, 0, 0.3929], ["O", "6c", 0, 0, 0.3325], ["O", "9d", 0.5, 0, 0.5], ["O", "18h", 0.1607, 0.8393, 0.0787]], "relaxed_in": "r²SCAN", "starting_structure": "a calculated one, made by putting other elements into a structure from the Materials Project or the Crystallography Open Database and relaxing it with the learned potential PET-OMat"}, "values": {"infrared_active_lines": 16, "strongest_line_cm-1": null, "as_calculated_for_the_unstable_structure": {"strongest_line_cm-1": 539, "its_intensity_km_per_mol": 9248, "total_intensity_km_per_mol": 33949, "highest_polar_longitudinal_frequency_cm-1": 1029, "lines": [{"frequency_cm-1": -69, "symmetry": "Eu (⊥ c)", "relative_intensity": 2, "raman_active": false, "kinetic_energy": "O 53%, Sr 42%"}, {"frequency_cm-1": -23, "symmetry": "A1u", "relative_intensity": null, "raman_active": false, "kinetic_energy": "O 100%"}, {"frequency_cm-1": 53, "symmetry": "Eu (⊥ c)", "relative_intensity": 44, "raman_active": false, "kinetic_energy": "O 51%, Nb 31%, Sr 18%"}, {"frequency_cm-1": 123, "symmetry": "A2g", "relative_intensity": null, "raman_active": false, "kinetic_energy": "O 100%", "motion": "turns VO₄ groups"}, {"frequency_cm-1": 134, "symmetry": "Eu (⊥ c)", "relative_intensity": 49, "raman_active": false, "kinetic_energy": "O 49%, Nb 27%"}, {"frequency_cm-1": 135, "symmetry": "Eg", "relative_intensity": null, "raman_active": true, "kinetic_energy": "O 66%, V 31%", "motion": "shifts VO₄ groups"}, {"frequency_cm-1": 141, "symmetry": "A1u", "relative_intensity": null, "raman_active": false, "kinetic_energy": "O 100%", "motion": "turns VO₄ groups"}, {"frequency_cm-1": 162, "symmetry": "A2u (∥ c)", "relative_intensity": 6, "raman_active": false, "kinetic_energy": "Sr 74%"}, {"frequency_cm-1": 170, "symmetry": "Eu (⊥ c)", "relative_intensity": 6, "raman_active": false, "kinetic_energy": "O 87%"}, {"frequency_cm-1": 184, "symmetry": "Eg", "relative_intensity": null, "raman_active": true, "kinetic_energy": "O 93%", "motion": "turns VO₄ groups"}, {"frequency_cm-1": 189, "symmetry": "A1g", "relative_intensity": null, "raman_active": true, "kinetic_energy": "V 55%, O 34%", "motion": "shifts VO₄ groups"}, {"frequency_cm-1": 246, "symmetry": "A2u (∥ c)", "relative_intensity": 3, "raman_active": false, "kinetic_energy": "Nb 41%, V 28%, O 23%"}, {"frequency_cm-1": 262, "symmetry": "Eu (⊥ c)", "relative_intensity": 9, "raman_active": false, "kinetic_energy": "O 96%"}, {"frequency_cm-1": 312, "symmetry": "Eg", "relative_intensity": null, "raman_active": true, "kinetic_energy": "Nb 94%"}, {"frequency_cm-1": 329, "symmetry": "A1g", "relative_intensity": null, "raman_active": true, "kinetic_energy": "Nb 57%, O 28%"}, {"frequency_cm-1": 341, "symmetry": "A2u (∥ c)", "relative_intensity": 12, "raman_active": false, "kinetic_energy": "O 71%, Nb 22%"}, {"frequency_cm-1": 343, "symmetry": "Eg", "relative_intensity": null, "raman_active": true, "kinetic_energy": "O 97%", "motion": "bends VO₄ groups"}, {"frequency_cm-1": 375, "symmetry": "Eu (⊥ c)", "relative_intensity": 0, "raman_active": false, "kinetic_energy": "O 97%", "motion": "bends VO₄ groups"}, {"frequency_cm-1": 402, "symmetry": "A2u (∥ c)", "relative_intensity": 2, "raman_active": false, "kinetic_energy": "O 94%", "motion": "bends VO₄ groups"}, {"frequency_cm-1": 411, "symmetry": "Eu (⊥ c)", "relative_intensity": 3, "raman_active": false, "kinetic_energy": "O 73%, V 26%", "motion": "bends VO₄ groups"}, {"frequency_cm-1": 424, "symmetry": "Eg", "relative_intensity": null, "raman_active": true, "kinetic_energy": "O 74%, V 25%", "motion": "bends VO₄ groups"}, {"frequency_cm-1": 454, "symmetry": "A1g", "relative_intensity": null, "raman_active": true, "kinetic_energy": "O 69%, Nb 31%"}, {"frequency_cm-1": 539, "symmetry": "Eu (⊥ c)", "relative_intensity": 100, "raman_active": false, "kinetic_energy": "O 97%", "motion": "stretches Nb–O"}, {"frequency_cm-1": 702, "symmetry": "Eu (⊥ c)", "relative_intensity": 77, "raman_active": false, "kinetic_energy": "O 65%, V 34%", "motion": "stretches V–O antisymmetrically"}, {"frequency_cm-1": 711, "symmetry": "Eg", "relative_intensity": null, "raman_active": true, "kinetic_energy": "O 64%, V 35%", "motion": "stretches V–O antisymmetrically"}, {"frequency_cm-1": 811, "symmetry": "A2u (∥ c)", "relative_intensity": 51, "raman_active": false, "kinetic_energy": "O 87%", "motion": "stretches V–O"}, {"frequency_cm-1": 946, "symmetry": "A1g", "relative_intensity": null, "raman_active": true, "kinetic_energy": "O 99%", "motion": "stretches V–O symmetrically"}, {"frequency_cm-1": 972, "symmetry": "A2u (∥ c)", "relative_intensity": 3, "raman_active": false, "kinetic_energy": "O 88%", "motion": "stretches V–O"}, {"frequency_cm-1": 978, "symmetry": "A1g", "relative_intensity": null, "raman_active": true, "kinetic_energy": "O 69%, V 31%", "motion": "stretches V–O antisymmetrically"}, {"frequency_cm-1": 1025, "symmetry": "A2u (∥ c)", "relative_intensity": 0, "raman_active": false, "kinetic_energy": "O 91%", "motion": "stretches Nb–O"}]}}, "ground_state": {"method": "r²SCAN", "program": "dft", "energy_above_hull_meV_per_atom": 5, "magnetic_order": "none"}, "notes_on_the_results": {"notes": ["No line or strength counts as a value, since the structure is unstable.", "The Born charges, as means over directions and each element's atoms, are 2.67 for Sr, 8.92 for Nb, 4.45 for V and −2.67 for O. A line's dipole needn't follow from the mean Born charges, since their principal values run from −7.78 to −0.82 for O.", "An imaginary frequency means that in r²SCAN the crystal would distort along that vibration. Moving the atoms along the vibration at 69i cm⁻¹ would lower the space group to Cm or C2, or further, depending on how its components are combined."]}, "run_times": {"this_property": ["r²SCAN DFPT Γ-point phonons, permittivity and Born charges with their ground state (16 atoms, 64 k-points, further k-points of its own for the field's response): 47 s on 16 vCPUs (Intel Xeon)."]}}